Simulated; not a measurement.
{"formula": "K2TcI4Br2", "space_group": "C2/m", "property": "Bader charges", "method": {"name": "r²SCAN+rVV10, with Bader's analysis of the density", "program": "our DFT code", "known_error": "In our tests on over 100 crystals, our DFT code's and VASP's mean charges of an element differed by 0.01 e in the median, and by about 0.3 e at most, in perchlorates, where our DFT code's match a calculation with all the electrons."}, "notes": ["A Bader charge is not an oxidation state: in a salt it's usually smaller, and in an alloy it also counts how the atoms share the space.", "Our own script averages the atoms' charges, and gives any maximum of the density on a bond between two like atoms of a non-metal or metalloid to those atoms.", "The values leave out spin–orbit coupling.", "The remaining notes are on the crystal's structure and ground state.", "Without a U, the gap in r²SCAN+rVV10 of a compound with moments on an open d shell can be several times too narrow.", "r²SCAN+rVV10 can choose the wrong magnetic order, or give one to a crystal that really has none."], "values": {"mean_charges_e": {"K": 0.86, "Tc": 1.17, "I": -0.45, "Br": -0.55}, "mean_basin_volumes_Å3": {"K": 23.0, "Tc": 15.2, "I": 46.3, "Br": 35.9}}, "structure": {"cell": {"a": 10.25, "b": 11.453, "c": 7.442, "beta": 133.24}, "sites": [["K", "4h", 0, 0.226, 0.5], ["Tc", "2a", 0, 0, 0], ["I", "4g", 0, 0.2401, 0], ["I", "4i", 0.2984, 0, 0.4941], ["Br", "4i", 0.1937, 0, 0.9049]], "relaxed_in": "r²SCAN+rVV10", "starting_structure": "a calculated one from the Alexandria database"}, "ground_state": {"method": "r²SCAN+rVV10", "program": "our DFT code", "energy_above_hull_meV_per_atom": 6, "magnetic_order": "antiferromagnetic"}, "run_times": {"this_property": ["Our DFT code, r²SCAN+rVV10 single point with Bader charges (18 atoms, 64 k-points, spin-polarised): 79 s on 16 vCPUs (Intel Xeon)."]}}